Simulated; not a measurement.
{"fragment": "ScCp3", "formula": "ScC15H15", "covered_by": "C2H5*, 7 in the cell, or 3.4 a nm²", "abbreviations": {"Cp": "cyclopentadienyl, C5H5"}, "face": "Al₃Sc(111)", "about": "Part of a network of reactions for the thermal atomic layer deposition of Al3Sc on itself. The slab was cut from the crystal at rev-vdW-DF2's lattice (a = 4.094 Å), and is 7.3 Å thick, with its lowest 50% of atoms held and Al and Sc outermost. In rev-vdW-DF2 it had the lowest surface energy of 9 endings of 5 low-index faces that aren't polar, each in its smallest cell, at chemical potentials midway between those of the film's equilibria with its two neighbouring solids. In rev-vdW-DF2's tests of this slab with Cl, CO and an adatom, a finer k-mesh than the energies' moved an energy of adsorption by up to 0.03 eV (2.3%), a wider cell (where the site was the same) by 0.04 eV (2.8%), and more held layers by 0.11 eV (7.6%), where the percentages are of those energies' mean size.", "method": "Plane-wave PAW DFT in our DFT code. rev-vdW-DF2 made the structures and vibrations, from starts that learned potentials proposed, and r²SCAN+rVV10, optB88-vdW and RPBE are single points on those structures. optB88-vdW is close kin to rev-vdW-DF2, so their agreement shows little. RPBE has no dispersion, so it binds large fragments too weakly, to the slab and to each other. A star marks what is adsorbed. Energies are electronic, with no zero-point energy unless they say so. PET-MAD ran with D3 dispersion. The slab is Al84Sc28, with its lowest 56 atoms held, in a cell of 2.03 nm² by 30 Å, with a dipole correction. Its k-mesh is 2×2 shifted for structures and 2×2 shifted for energies, which are extrapolated from a Gaussian smearing of 0.2 eV. Each energy had a search for lower electronic states. rev-vdW-DF2's also tested for a magnet, and the other methods have spin only where it found one. In a bond or a structure the slab's atoms are marked (s) and the layer's (l), and z is from the slab's highest atom under the layer alone. Atoms count as bonded within 1.22 times the sum of their covalent radii plus 0.1 Å, and hollows of different stacking aren't told apart. Wavenumbers are with the slab held still, so by the reduced mass the stretch of a bond to one of its atoms is too low, by up to about half where that atom is much the lighter. The layer is held still too, so the stretch of a heavy atom's bond to one of its light atoms can be several times too low. The layer's copies are spectators, and whatever the equation names is added to them. Every structure has that same count, which stay whole on the slab but are arranged anew, and its energy is taken against the layer alone, as its own search arranged it, which needn't be the lowest way. What is added can squeeze the spectators into the rest of a small cell, which can cost more than on a wide face at this coverage. Only a metal atom that is added, bare or in a complex, may bond to spectators, and not if one of its ligands is their like. Any other bond to one counts as another species, and so as another step. Whether such a layer would form, or last at a process's temperature, isn't tested here.", "the_layer_alone_in_rev-vdW-DF2": {"copies_by_their_bonds": {"C to 1 Al and 1 Sc; H to 1 Sc": 4, "C to 1 Al and 1 Sc; C to 1 Sc": 3}}, "known_errors": ["Against 9 binding energies of H, O and small molecules on Ru, Rh and Ir, derived from measurements, the mean absolute error was 0.33 eV (29% of the mean size) in rev-vdW-DF2, 0.49 (43%) in r²SCAN+rVV10, 0.33 (29%) in optB88-vdW and 0.29 (25%) in RPBE. In rev-vdW-DF2, all of them were too strong. RPBE's error is mostly that of NH₃ and two alkanes, which it binds too weakly or not at all. In rev-vdW-DF2, 7 differences between them of over 0.2 eV (0.61 on average) were 25% off, and 100% had the right sign. So rev-vdW-DF2 missed our pass mark (0.2 eV and 25%, with differences under 50% off and 85% right in sign). Trends between faces are barely tested. No measured case had a halogen, a precursor or a large ligand, or was on Mo or a compound.", "In all 26 whole reactions that were checked against tabulated enthalpies (of metal halides, carbonyls and RuO₄), all four methods put the way from the gaseous precursor to the film too far uphill, by a mean 1.6 to 1.9 eV a molecule (47% to 57% of the mean size). Their spread doesn't show this error, and how it's shared among the steps is unknown.", "That check is of clean faces. Among spectators only two values were checked, water's binding among O on Ru and CO's barrier to burning among O on Rh (with 0.44 of a layer, against the measured 0.5), and the mean absolute error was 0.18 eV (20% of the mean size) in rev-vdW-DF2, 0.33 (37%) in r²SCAN+rVV10, 0.18 (21%) in optB88-vdW and 0.27 (30%) in RPBE. These are too few for a pass.", "A lower arrangement may exist. A fragment that is no step's reactant has seldom had such a start.", "Of 161 random states and tops on covered faces, a search twice as long from another seed found one lower by over 0.1 eV for 29 (18%), by 1.12 eV at most, and only a higher one for 25. It found one for 1 of the 2 that had none.", "In 14 random cases with no spin in the narrower cells, VASP's r²SCAN+rVV10 gave the saddles' heights over their two ends within 0.008 eV of this program's on average (1.0% of their mean size), and 0.04 eV at worst."], "search": "The learned potential PET-MAD relaxed 56 starts, and then 32 changes to the lowest. The starts brought the free molecule down onto the layer or into a hole in it, or took its poses from the clean face, so a lower form may lie behind a barrier. Another learned potential relaxed the lowest again. DFT relaxed 5 of the proposed structures.", "reaction": "ScCp3(g) → ScCp3*", "its_energy_eV": {"covered": {"rev-vdW-DF2": -0.89, "r²SCAN+rVV10": -0.79, "optB88-vdW": -1.14, "RPBE": 0.8, "range": "1.94 eV, 214% of their mean size (0.35 eV without RPBE)", "signs": "differ, but only by RPBE's"}, "clean": {"rev-vdW-DF2": -1.47, "r²SCAN+rVV10": -1.48, "optB88-vdW": -1.51, "RPBE": -0.22}}, "rise_from_the_clean_face_eV": {"rev-vdW-DF2": 0.58, "r²SCAN+rVV10": 0.69, "optB88-vdW": 0.37, "RPBE": 1.02, "range": "0.65 eV, 98% of their mean size (0.32 eV without RPBE)", "signs": "agree"}, "in_rev-vdW-DF2": {"bonded": "C to 1 Sc (×5)", "bonded_on_the_clean_face": "C to 1 Sc (×5)", "bonds_to_the_slab_Å": {"C12–Sc(s)": [2.55], "C14–Sc(s)": [2.53], "C16–Sc(s)": [2.53], "C18–Sc(s)": [2.56], "C20–Sc(s)": [2.58]}, "own_bonds_Å": {"Sc1–C2": 2.45, "Sc1–C4": 2.47, "C2–C4": 1.42, "Sc1–C6": 2.48, "C4–C6": 1.42, "Sc1–C8": 2.48, "C6–C8": 1.42, "Sc1–C10": 2.46, "C2–C10": 1.42, "C8–C10": 1.42, "Sc1–C14": 2.52, "C12–C14": 1.43, "Sc1–C16": 2.48, "C14–C16": 1.45, "C16–C18": 1.43, "C12–C20": 1.42, "C18–C20": 1.42, "Sc1–C22": 2.47, "Sc1–C24": 2.46, "C22–C24": 1.42, "Sc1–C26": 2.47, "C24–C26": 1.42, "Sc1–C28": 2.46, "C26–C28": 1.42, "Sc1–C30": 2.45, "C22–C30": 1.42, "C28–C30": 1.42}, "bader_charge_e": -0.29, "bader_charges_e": {"Sc1": 1.66, "C2": -0.16, "C4": -0.17, "C6": -0.14, "C8": -0.16, "C10": -0.15, "C12": -0.15, "C14": -0.31, "C16": -0.32, "C18": -0.15, "C20": -0.13, "C22": -0.13, "C24": -0.17, "C26": -0.15, "C28": -0.15, "C30": -0.17}, "work_function_eV": {"the_layer_alone": 3.45, "with_it": 3.08}, "wavenumbers_cm-1": "25 35 43 54 64 68 83 88 100 136 145 160 213 247 249 255 270 300 308 358 399 561 584 601 604 606 607 664 678 749 763 770 773 777 780 783 797 811 820 831 833 833 834 843 869 871 875 901 968 993 1002 1006 1008 1008 1048 1049 1050 1052 1054 1056 1078 1121 1123 1234 1246 1249 1316 1331 1351 1356 1357 1363 1395 1400 1423 1426 1426 1427 3061 3086 3102 3104 3108 3115 3120 3123 3124 3129 3135 3143 3144 3146 3158", "to_the_nearest_spectators_Å": ["H17–H(l) 2.22", "H21–H(l) 2.29", "H19–H(l) 2.32"], "structure_Å": "Sc1 0.00 0.00 4.87; C2 -1.75 1.48 5.74; H3 -1.54 2.09 6.62; C4 -1.54 1.87 4.39; H5 -1.15 2.83 4.05; C6 -1.95 0.80 3.56; H7 -1.93 0.79 2.47; C8 -2.41 -0.25 4.39; H9 -2.80 -1.21 4.05; C10 -2.29 0.17 5.74; H11 -2.57 -0.41 6.62; C12 2.50 0.40 2.60; H13 3.19 1.24 2.65; C14 1.07 0.49 2.65; H15 0.50 1.41 2.49; C16 0.55 -0.86 2.61; H17 -0.49 -1.14 2.44; C18 1.67 -1.75 2.56; H19 1.61 -2.83 2.59; C20 2.85 -0.98 2.55; H21 3.87 -1.37 2.58; C22 0.49 -0.26 7.28; H23 -0.24 0.08 8.00; C24 1.55 0.50 6.73; H25 1.78 1.54 6.97; C26 2.26 -0.32 5.81; H27 3.13 -0.03 5.23; C28 1.64 -1.60 5.80; H29 1.95 -2.45 5.21; C30 0.53 -1.56 6.69; H31 -0.15 -2.38 6.91; Sc(s) 1.61 -0.44 0.36; H(l) -1.21 -3.23 2.16; H(l) 6.08 -0.88 2.25; H(l) 3.70 -3.76 2.16"}, "run_times": ["a search for a fragment's layers with the learned potential PET-MAD (287 atoms): 15,660 s on 16 vCPUs (Intel Xeon).", "anneals by molecular dynamics, and relaxations with a learned potential, and not DFT (161 atoms): 42 s on one shared H100.", "relaxations with a learned potential, and not DFT, 2 runs (161 to 192 atoms): 2 to 3 s each on one shared H100.", "rev-vdW-DF2 relaxation of a slab in our DFT code, 10 runs (161 to 192 atoms): 114 to 1,360 s each on 16 vCPUs (AMD EPYC, Intel Xeon).", "rev-vdW-DF2 single point on a slab in our DFT code, with a search for lower electronic states, 4 runs (161 to 192 atoms): 54 to 582 s each on 16 vCPUs (AMD EPYC, Intel Xeon).", "a search for a fragment's poses with the learned potential PET-MAD (143 atoms): 1,975 s on 16 vCPUs (AMD EPYC).", "a search for a fragment's poses among spectators with the learned potential PET-MAD (192 atoms): 1,229 s on 16 vCPUs (Intel Xeon).", "r²SCAN+rVV10 single point on a slab in our DFT code, with a search for lower electronic states, 2 runs (161 to 192 atoms): 143 to 163 s each on 16 vCPUs (AMD EPYC).", "optB88-vdW single point on a slab in our DFT code, with a search for lower electronic states, 2 runs (161 to 192 atoms): 73 to 74 s each on 16 vCPUs (AMD EPYC).", "RPBE single point on a slab in our DFT code, with a search for lower electronic states, 2 runs (161 to 192 atoms): 43 to 45 s each on 16 vCPUs (AMD EPYC).", "rev-vdW-DF2 force constants of an adsorbate by finite differences in our DFT code, 6 runs (192 atoms): 1,205 to 3,792 s each on 16 vCPUs (AMD EPYC, Intel Xeon)."]}